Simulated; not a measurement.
{"formula": "Sr2MgGa2", "space_group": "P4/mbm", "property": "electric field gradients and quadrupole couplings", "method": {"name": "r²SCAN", "program": "dft", "known_error": "In our tests on 74 crystals, 83 quadrupole couplings of various elements lay typically 10% from the measured ones, and within 25% four times in five, though small ones can be far off."}, "notes": ["The gradients are for atoms at rest. Vzz is the tensor's principal value of largest size. A coupling is the size of eQVzz/h, for the isotope's tabulated quadrupole moment Q (Stone, IAEA, INDC(NDS)-0833, 2021)."], "caution": "Some of these results are doubtful; see the notes after them.", "values": {"sites": {"Sr": {"Vzz_1e21_V_per_m2": 4.53, "asymmetry": 0.03, "isotope": "87Sr", "quadrupole_coupling_size_MHz": 33.4, "highest_NQR_line_MHz": 5.57}, "Mg": {"Vzz_1e21_V_per_m2": 1.16, "asymmetry": 0.0, "isotope": "25Mg", "quadrupole_coupling_size_MHz": 5.6, "highest_NQR_line_MHz": 1.68}, "Ga": {"Vzz_1e21_V_per_m2": 5.01, "asymmetry": 0.2, "Vzz_axis": "at right angles to c", "isotope": "69Ga", "quadrupole_coupling_size_MHz": 20.7, "highest_NQR_line_MHz": 10.4}}}, "structure": {"cell": {"a": 7.814, "c": 4.822}, "sites": [["Sr", "4g", 0.1786, 0.6786, 0], ["Mg", "2b", 0, 0, 0.5], ["Ga", "4h", 0.3836, 0.8836, 0.5]], "relaxed_in": "r²SCAN", "starting_structure": "a calculated one from the Alexandria database"}, "ground_state": {"method": "r²SCAN", "program": "dft", "energy_above_hull_meV_per_atom": 112, "magnetic_order": "none"}, "notes_on_the_results": {"notes": ["By Löwdin's projections, Ga's p orbital along the axis of Vzz holds 0.82 electrons, and the two across it 0.85 each on average. These counts move charge from anions to cations, so they compare only between sites with like neighbours, and to about 0.03 electron. In our tests an imbalance of under 0.2 electron followed the gradient poorly.", "At Sr and Mg, a coarser mesh of k-points may change the gradient by up to a quarter, or by 0.04 × 10²¹ V/m² where it is small.", "The remaining notes are on the crystal's structure and ground state.", "Another structure of this formula, one from Alexandria in space group C2/m, lies 71 meV per atom below the crystal."]}, "run_times": {"this_property": ["r²SCAN single point with electric field gradients, 2 runs (10 atoms): 9 s (648 k-points) and 20 s (1,408 k-points) on 16 vCPUs (Intel Xeon).", "r²SCAN single point (10 atoms, 300 k-points): 39 s on 4 vCPUs (Intel Xeon).", "Together these used 10 vCPU-minutes."]}}